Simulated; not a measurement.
{"formula": "BaPuTi2O6", "space_group": "P4/mmm", "property": "orbital make-up of the electronic states", "method": {"name": "r²SCAN+U (U = 1 eV on Pu and 1.4 eV on Ti), with Löwdin's projections of the states", "program": "dft", "known_error": "We haven't tested it with a U on an f shell, and without a U another choice of orbitals often changes a share by 10 to 60% of itself, and typically moves a centre by 0.1 eV, or by 0.3 for an early metal's d and 0.7 for a metal's p."}, "notes": ["The DFT code projects the states on free atoms' orbitals, made orthogonal by Löwdin's method, and our own script averages over energy, so counts and shares are approximate.", "A shell's centre is the mean energy of the middle 80% of its filled states, over all its element's atoms, and its marks are the means around their 10% and 90% points. Its count includes its share of the bonds, so a formally empty shell has one too.", "What a shell has below the lowest energy that is counted, as in the 2s bands of N, O and F, is left out, so its count can be short.", "Energies are from the Fermi level, and states are counted down to −12 eV, or −17 for Ba 5p. A shell may have gaps between its marks, so its centre is a mean and needn't be a level. Weight in a distant band can pull a mark far out, and the centre too.", "The U lowers the filled states of the shell that it acts on and raises the empty ones, so these figures depend on its size.", "In reality the 5f states of Pu are much changed by spin–orbit coupling and by correlation, which are left out, so their figures are only a rough guide.", "Densities of states are of both spins, and are converged to about 5%, except beside narrow peaks and in dips. Those at the Fermi level are averaged over about 0.1 eV, so beside a steep edge they take in its tail.", "The rest of the states lies in shells that aren't named, such as most elements' outer s, or in no orbital, as between the atoms. Most metals' empty p shells aren't projected on, so their neighbours' counts and shares take in part of that weight.", "The empty d shell of Ba is projected on for the shares, and not for the counts.", "The d shells of Ba and Pu are wide enough to take in part of the neighbours' states, so their weight in the filled states and at the Fermi level can be too high.", "These states are calculated without spin–orbit coupling, which would split Ba 5p.", "The remaining notes are on the crystal's structure and ground state.", "r²SCAN+U can choose the wrong magnetic order, or give one to a crystal that really has none."], "caution": "The crystal's structure or ground state is in some doubt; see the notes after the results.", "values": {"filled_shells": {"Ba 5p": {"electrons_per_atom": 5.9, "centre_eV": -13.74, "lower_mark_eV": -14.0, "upper_mark_eV": -12.1}, "Pu 6d": {"electrons_per_atom": 1.0, "centre_eV": -6.06, "lower_mark_eV": -7.4, "upper_mark_eV": -4.2}, "Pu 5f": {"electrons_per_atom": 5.3, "centre_eV": -2.19, "lower_mark_eV": -3.6, "upper_mark_eV": -1.4}, "Ti 3d": {"electrons_per_atom": 2.0, "centre_eV": -5.45, "lower_mark_eV": -7.3, "upper_mark_eV": -0.3}, "O 2p": {"electrons_per_atom": 5.0, "centre_eV": -5.47, "lower_mark_eV": -7.2, "upper_mark_eV": -4.0}}, "states_at_the_fermi_level_per_eV_per_atom": 0.34, "mean_states_per_eV_per_atom_in_ranges_from_the_fermi_level": {"−1.5 to 0 eV": 0.12, "−0.3 to 0 eV": 0.21, "0 to 0.3 eV": 0.55, "0 to 1.5 eV": 0.64}, "shares_at_the_fermi_level_percent": {"Ti 3d": 48, "Pu 5f": 44, "O 2p": 5, "Pu 6d": 1, "Ba 5d": 1, "the rest": 1}, "states_at_the_fermi_level_per_eV_per_atom_of_its_element": {"Ba 5d": 0.035, "Pu 6d": 0.043, "Pu 5f": 1.47, "Ti 3d": 0.81, "O 2p": 0.026}}, "structure": {"cell": {"a": 3.968, "c": 7.871}, "sites": [["Ba", "1a", 0, 0, 0], ["Pu", "1b", 0, 0, 0.5], ["Ti", "2h", 0.5, 0.5, 0.2548], ["O", "1c", 0.5, 0.5, 0], ["O", "1d", 0.5, 0.5, 0.5], ["O", "4i", 0, 0.5, 0.2699]], "relaxed_in": "r²SCAN+U (U = 1 eV on Pu and 1.4 eV on Ti)", "starting_structure": "a calculated one from the Open Quantum Materials Database"}, "ground_state": {"method": "r²SCAN+U", "program": "dft", "energy_above_hull_meV_per_atom": 18, "magnetic_order": "ferromagnetic"}, "notes_on_the_results": {"notes": ["Within 1.5 eV of the Fermi level the density of states, per eV and atom and averaged over about 0.1 eV, is highest (0.84) at +1.00 eV. Unaveraged, it is under 0.002, as in a gap or a very light band, from about −1.18 to −0.88 eV.", "The remaining notes are on the crystal's structure and ground state.", "The ground state's moments on plutonium are the spins alone, without the orbital moments that spin–orbit coupling brings. The real moments on plutonium, and their order, may be quite different, or they may vanish.", "An order of the f orbitals strains the crystal by up to 0.5% and shifts atoms by up to 0.02 Å, which is averaged out in the structure that is given.", "The electrons with a U may settle in several states, and this is the lowest that a search found in this cell.", "The crystal comes out as a metal with its U, which suits insulators: a U favours moments, and an order of charges or orbitals that would open a gap can be missed.", "Spin–orbit coupling takes the ground state's density of states at the Fermi level from 0.34 to 0.25 per eV per atom."]}, "run_times": {"this_property": ["r²SCAN+U single point with density of states, 2 runs (10 atoms, 405 k-points, 2,601-point k-mesh for the density of states, spin-polarised): 59 to 61 s each on 16 vCPUs (Intel Xeon).", "Of these, the runs added for the analysis of the shells (methods run: r²SCAN+U) used 16 vCPU-minutes.", "Of these, the runs added for the analysis of the Fermi level (methods run: r²SCAN+U) used 16 vCPU-minutes.", "A calculation may also rest on runs that weren't added for it."]}}